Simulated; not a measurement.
{"formula": "BaMgInAl2", "space_group": "Imm2", "property": "surface energy and work function", "of": {"face": "(0 0 1)", "terminations": ["In, with MgAl at 1.70 Å beneath it as cut", "Ba, with Al at 1.39 Å beneath it as cut"]}, "method": {"name": "r²SCAN on a slab", "program": "our DFT code", "known_error": "In our r²SCAN tests, work functions were 0.2 eV too low on average and up to 0.7 (37 faces of 16 crystals), and five elements' mean surface energies within 21% of measurement; compounds' are untested."}, "notes": ["The surface stress is rough: in our test on one face of a metal, it went from 0.8 to 1.9 N/m with the mesh and the thickness.", "The cut breaks 18.2 Ba–In (3.60 Å), 9.1 Ba–Al (3.89 Å), 9.1 Ba–Mg (3.90 Å) and 4.6 In–Al (2.80 Å) bonds per nm², for the two new faces together.", "The slab's two sides differ, so its energy and stress are their means, and any pair of numbers is in the order of the terminations.", "The slab is bare and stoichiometric. A learned potential (PET-OMat) chose its cut and starting positions, from which r²SCAN relaxed it, with its middle held. A reconstruction may have been missed, and no other thickness was tried."], "structure": {"cell": {"a": 4.651, "b": 4.721, "c": 12.073}, "sites": [["Ba", "2a", 0, 0, 0], ["Mg", "2b", 0, 0.5, 0.2568], ["In", "2a", 0, 0, 0.6161], ["Al", "2a", 0, 0, 0.3845], ["Al", "2b", 0, 0.5, 0.7579]], "relaxed_in": "r²SCAN", "starting_structure": "a calculated one from the Alexandria database", "slab": {"atoms": 15, "thickness_A": 18.1, "surface_cell": {"a": 4.65, "b": 4.72, "gamma": 90.0}}}, "values": {"mean_surface_energy_J_per_m2": 0.94, "work_function_eV": [4.22, 2.02], "mean_tensile_surface_stress_averaged_over_directions_N_per_m": 0.5, "outer_atoms_move_out_from_slab_middle_A": [{"In": -0.01}, {"Ba": -0.19}]}, "ground_state": {"method": "r²SCAN", "program": "our DFT code", "energy_above_hull_meV_per_atom": 31, "magnetic_order": "none"}, "repeats": [{"of": "a slab", "report": ["VASP repeated this slab, with its atoms where our DFT code left them. Its figures, with our DFT code's in brackets, are: surface energy 0.94 J/m² (0.94 J/m²); surface stress 0.5 N/m (0.5 N/m); work function 4.20 and 2.02 eV (4.22 and 2.02 eV).", "Its runs were for 2 slabs together."]}], "notes_on_the_results": {"notes": ["Another cut of this face gives 0.93 J/m², as the mean of its two sides."]}, "run_times": {"this_property": ["The learned potential PET-OMat, first guess at the structure, which DFT may not use (5 atoms): 9 s on 4 vCPUs (AMD EPYC).", "The learned potential PET-OMat, screening and relaxations of candidate slabs, 3 runs (at most 112 atoms): from 42 s (1 face) to 2.1 min (12 faces) on 16 vCPUs, summing to 3.7 min.", "Our DFT code, r²SCAN relaxation in a fixed cell, 6 runs (cell with vacuum): from 24 s (30 atoms, 32 k-points, 4 steps) to 2.6 min (50 atoms, 16 k-points, 6 steps) on 16 vCPUs, summing to 7.8 min.", "Our DFT code, r²SCAN single point, 10 runs: from 30 s (15 atoms, 144 k-points, cell with vacuum) to 3.6 min (50 atoms, 36 k-points, cell with vacuum) on 16 vCPUs (Intel Xeon), summing to 13 min.", "Our DFT code, r²SCAN single point, 2 runs (5 atoms, 1,584 k-points): 87 s each on 4 vCPUs (Intel Xeon).", "Together these used 6.6 vCPU-hours.", "These runs were for 6 cuts of its faces together."]}}